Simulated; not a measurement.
{"formula": "LaPdAuSn2", "space_group": "P2_1/m", "property": "electric field gradients and quadrupole couplings", "method": {"name": "r²SCAN", "program": "our DFT code", "known_error": "These runs use's own PAW data, which differ from the ground state's."}, "notes": ["The gradients are for atoms at rest. Vzz is the tensor's principal value of largest size. A coupling is the size of eQVzz/h, for the isotope's tabulated quadrupole moment Q (Stone, IAEA, INDC(NDS)-0833, 2021). A site's number counts its element's sites in the structure's order.", "Spin–orbit coupling is left out, which can move the gradients at and beside Au and Sn. In our tests it moved some heavy elements' by next to nothing, and Bi's in Bi₂Se₃ by over half."], "caution": "Some of these results are doubtful; see the notes after them.", "values": {"sites": {"La": {"Vzz_1e21_V_per_m2": 3.44, "asymmetry": 0.05, "isotope": "139La", "quadrupole_coupling_size_MHz": 17.1, "highest_NQR_line_MHz": 3.67}, "Pd": {"Vzz_1e21_V_per_m2": -0.67, "asymmetry": 0.3, "isotope": "105Pd", "quadrupole_coupling_size_MHz": 10.7, "highest_NQR_line_MHz": 3.17}, "Au": {"Vzz_1e21_V_per_m2": -12.5, "asymmetry": 0.08, "Vzz_axis": "along c", "isotope": "197Au", "quadrupole_coupling_size_MHz": 166, "highest_NQR_line_MHz": 83.0}, "Sn1": {"Vzz_1e21_V_per_m2": -0.93, "asymmetry": 0.03}, "Sn2": {"Vzz_1e21_V_per_m2": -12.8, "asymmetry": 0.03}}}, "structure": {"cell": {"a": 4.662, "b": 4.652, "c": 10.811, "beta": 90.6}, "sites": [["La", "2e", 0.2418, 0.25, 0.2464], ["Pd", "2e", 0.2505, 0.25, 0.6219], ["Au", "2e", 0.7748, 0.25, 0.0004], ["Sn", "2e", 0.2724, 0.25, 0.8615], ["Sn", "2e", 0.7483, 0.25, 0.5002]], "relaxed_in": "r²SCAN", "starting_structure": "a calculated one from the Open Quantum Materials Database"}, "ground_state": {"method": "r²SCAN", "program": "our DFT code", "energy_above_hull_meV_per_atom": 0, "magnetic_order": "none"}, "notes_on_the_results": {"notes": ["By Löwdin's projections in our DFT code, Au's d orbitals hold 9.64 electrons, and dxy + dx²−y² − (dxz + dyz)/2 − dz² is +0.02, with z along the axis of Vzz. These counts move charge from anions to cations, so they compare only between sites with like neighbours, and to about 0.03 electron. A positive imbalance makes Vzz more positive, but uneven p orbitals, which aren't counted, often outweigh it.", "The gradient at Pd is what is left of large parts that cancel. In our repeats of gradients over 0.3 × 10²¹ V/m² that passed our other checks, our DFT code's and VASP's sizes differed by over a quarter at 3 of 36 sites of Pd.", "The gradient at Au is less sure than the known error says. Those of linear gold(I) were 11 to 38% too small, and those of square-planar gold(III) up to 1.9 mm/s off, most of all where the measured one is near zero.", "At La, Pd, Sn1 and Sn2, a coarser mesh of k-points may change the gradient by up to a quarter, or by 0.04 × 10²¹ V/m² where it is small."]}, "run_times": {"this_property": ["Our DFT code, r²SCAN single point with electric field gradients (10 atoms, 1,690 k-points): 76 s on 16 vCPUs (Intel Xeon).", "Our DFT code, r²SCAN single point with electric field gradients on a coarser k-mesh as a check (10 atoms, 756 k-points): 88 s on 4 vCPUs (Intel Xeon).", "Our DFT code, r²SCAN single point (10 atoms, 384 k-points): 25 s on 16 vCPUs (Intel Xeon).", "Together these used 33 vCPU-minutes."]}}